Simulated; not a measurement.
{"property": "capture of carriers at a defect's level", "host": "β-Ga₂O₃", "formula": "Ga2O3", "space_group": "C2/m", "defect": "Ti on a site of Ga next to an interstitial O", "symbol": "Ti_Ga–O_i", "level": "(+2/+1)", "lies_on": "site 2 of Ga's 2 kinds (6 O at a mean 2.00 Å in the crystal)", "method": "Every value is calculated by DFT, and not measured, in our plane-wave PAW DFT code. Each is under its method's name: the screened hybrid HSE06; DD-r²SCAN, which is r²SCAN with a share of 1/ε∞ = 0.265 of unscreened exact exchange; the middle-range hybrid HISS; or plain r²SCAN, whose gap is too narrow. The cell has 170 sites, on r²SCAN's lattice, with one mean-value k-point and smooth cutoffs centred on 510 eV (HSE06 and HISS) and 540 eV (DD-r²SCAN and r²SCAN). Each charge's start came from a search of many sites, shapes and spins in r²SCAN and HSE06, on an earlier build. HSE06 relaxed those starts. To find two states that a downhill path joins, one charge's structure is then given the other charge and relaxed. Each method relaxed both states at those spins, and followed each along the line through the minima, with closed shells kept unpolarised. Lower electronic states were searched for at both minima's structures, and not at the other points. The points take a looser SCF tolerance than the default, which moved a test's energy by under 0.2 meV. Where the carrier leaves its orbital on the defect, the difference of the two curves is extended as a straight line. Levels have Kumagai and Oba's correction (Phys. Rev. B 89, 195205), and count from that method's own band edges. The ions beyond the cell are added, as a second vibration that a point charge displaces, to the relaxation energies, Huang–Rhys factors, light, barriers and cross-sections. Cross-sections follow Alkauskas, Yan and Van de Walle (Phys. Rev. B 90, 075202), on each method's anharmonic curves. All take HSE06's electron–phonon coupling with the bands within 26 meV of the edge, uncorrected for the cell's charge, and a point charge's Sommerfeld factor at HSE06's harmonic mean mass. That analysis is by our own code. There is no spin–orbit coupling, dispersion term, vibrational entropy or narrowing of the gap by vibrations.", "lab_check": {"result": "This kind missed most of the marks that were set before it was compared with measurements. Only its levels passed. The figures are HSE06's, mostly for Si, Ge and GaN, and no gate oxide or silicon nitride was checked.", "levels": "Passed in HSE06 and DD-r²SCAN, and missed in the other two. 55 of 57 were found, and missed by 0.13 eV on average (10% of the gap), and by up to 0.67. DD-r²SCAN's missed by 0.13, HISS's by 0.18 and r²SCAN's by 0.28. Differences within a host missed by 0.14 eV, which is 90% of their mean size, though those over 0.2 eV had the right sign in 93% of pairs. The only three in oxides (Ga₂O₃ and ZnO) were all about 0.4 eV too shallow (34 to 71% of their depth). HSE06's gaps of GaN and AlN are 8% too narrow, and the other hybrids' 5 to 16% too wide. Oxides' gaps may be further off.", "relaxation_energies": "Missed. 20 were too large by 0.17 eV on average (53% of the measured mean), as an offset and not a factor, and the other hybrids' were larger still. In GaN about 0.07 eV of that comes from how the measured ones are defined. Changes within a host were good to 28%, and those over 0.1 eV had the right sign in 96% of pairs. Ten phonon energies were 37% too low, largely as they leave out the ions beyond the cell.", "light": "Missed. All 16 energies were too low, by 0.45 eV on average (17%; DD-r²SCAN's missed by 12% and HISS's by 11%) and by up to 1.3 in ZnO, though changes over 0.2 eV within a host all had the right sign. Ten widths in GaN were within 11% on average, but their order was unreliable.", "cross_sections": "Missed badly. 30 of 44 got a value. The 16 that release under three times their relaxation energy were off by a median factor of 10, and by up to 10⁵. The other 14 were off by a median factor of about 6,000, and by up to 10¹⁰ or more, nearly all too low, as were all 7 at attractive centres.", "barriers": "Missed. The cross-sections' own had a value for only 11, which missed by 0.02 eV on average, or as much as their size. Of the 16 classical barriers on the curves, 8 were under 0.1 eV, and the rest were 0.12 to 2.3 eV. So a high barrier or a small cross-section here doesn't show that the real capture is slow."}, "known_error": "A random sample, of 69 levels of 25 defects, was repeated in HSE06 in a cell about twice as large, at one k-point. In gaps over 2 eV the levels moved by 0.3% of the gap on average, the relaxation energies by 1.5% of their mean and the barriers by 5% of theirs. In narrower gaps those were 1.3%, 7% and 27%, the last mostly in a few cases. Cross-sections typically moved under twofold, but at worst by over 10⁵ (in Ge). By the later, fuller set of those repeats, about one in nine distances between the minima, and one in seven Huang–Rhys factors, moved by 10% or more. Searching 26 crossings in all coordinates changed their barriers by about 20% of their mean, and lowered 5 by over 0.1 eV. In a small cell, VASP's HSE06 repeated 172 sums of the two relaxation energies to 0.3% of their mean in the wider gaps, and to 0.5% in the narrower. In one more it ended in another electronic state, and was 55% higher. A barrier that rests on an extended curve is rough. Searching 61 defects again, with three times the random moves, found a lower state at 7 of their 183 stable charges (4%).", "definitions": "Q is the mass-weighted distance along the straight line from the higher charge's minimum (x = 0) to the lower's (x = 1). A charge's relaxation energy is its energy at the other's structure above its own minimum. Its phonon energy is from the cell's curvature along Q about that minimum, and its Huang–Rhys factor counts the phonons in its relaxation. A barrier on the curves is the least classical energy at which the two states meet, with the carrier at its band's edge. Tunnelling or a crossing off the line can make a real activation energy far lower, and a repulsive centre's field adds to it. Marcus's is (released − λ)²/4λ, for the mean relaxation energy λ, where the two are within twofold. A capture is inverted if it releases more than the final charge's relaxation energy. Light's energies are vertical ones, between the level and that band's edge. They're given where they lie in the gap and both charges keep the carrier on the defect, and don't show that it glows. A width is at half height, for a Gaussian. It takes one vibration along the line for all those in the cell, and so is narrower than they would give wherever soft and stiff ones both take part. A cross-section is for direct capture by many phonons alone, into one final structure, and is the coefficient over √(3kT/m), with the density-of-states mass. It leaves out capture through excited or hydrogen-like states, other vibrations, Auger capture and light, so a real one can be far larger. The carrier is taken to be in its band, though many oxides trap holes by themselves. A host's atom between the sites, with an empty site beside it, has sometimes just swung aside by about 1 Å, with its bonds whole. A small v is a vacancy.", "notes_with_values_in_HSE06_unless_they_name_another_method": ["In this host HSE06 traps a hole with no defect, about 0.24 eV from its band's edge. So a defect binds one only by as much as its level is deeper than that.", "Some of these results are doubtful; see the notes after them."], "band_gap_eV": {"HSE06": 4.21, "DD-r²SCAN": 5.54, "HISS": 5.39, "r²SCAN": 3.02}, "level_above_valence_band_eV": {"HSE06": 0.14, "DD-r²SCAN": 0.76, "HISS": 0.57}, "distance_between_the_minima_u½Å": {"HSE06": 3.06, "DD-r²SCAN": 3.2, "HISS": 4.57}, "longest_move_of_an_atom_Å": {"HSE06": 0.25, "DD-r²SCAN": 0.24, "HISS": 0.53}, "part_of_each_relaxation_energy_from_ions_beyond_the_cell_eV": 0.3, "states": [{"charge": 2, "net_spin_μB": 1, "structure_in_HSE06": "One Ti lies on a 6-fold site of Ga, with 7 O at 1.90 to 2.14 Å. One O lies 0.99 Å from a 3-fold site of O, with 1 O at 1.43 Å and 1 Ti at 1.91 Å. Those two atoms are 1.91 Å apart.", "relaxation_is_a_rough_one_from_an_extended_curve_in": "HSE06, DD-r²SCAN and HISS", "relaxation_energy_eV": {"HSE06": 0.91, "DD-r²SCAN": 1.29, "HISS": 1.38}, "phonon_energy_meV": {"HSE06": 30, "DD-r²SCAN": 30, "HISS": 35}, "Huang_Rhys_factor": {"HSE06": 24.0, "DD-r²SCAN": 37.0, "HISS": 35.0}}, {"charge": 1, "net_spin_μB": 0, "structure_in_HSE06": "One Ti lies on a 6-fold site of Ga, with 7 O at 1.89 to 2.15 Å. One O lies 0.92 Å from a 3-fold site of O, with 1 O at 1.44 Å, 1 Ti at 1.98 Å and 1 Ga at 2.07 Å. Those two atoms are 1.98 Å apart.", "relaxation_energy_eV": {"HSE06": 1.47, "DD-r²SCAN": 1.52, "HISS": 1.56}, "phonon_energy_meV": {"HSE06": 32, "DD-r²SCAN": 34, "HISS": 40}, "Huang_Rhys_factor": {"HSE06": 40.0, "DD-r²SCAN": 40.0, "HISS": 35.0}}], "electron_capture": {"reaction": "Ti_Ga–O_i(+2) + e⁻ → Ti_Ga–O_i(+1)", "centre": "attractive", "energy_released_eV": {"HSE06": 4.07, "DD-r²SCAN": 4.78, "HISS": 4.82}, "barrier_on_the_curves_eV": {"HISS": "over 2.5"}, "Marcus's_barrier_eV": {"HSE06": 1.75, "DD-r²SCAN": 2.03, "HISS": 1.92}, "emitted_light_eV": {"HSE06": 2.6, "DD-r²SCAN": 3.26, "HISS": 3.27}, "its_width_at_0_K_eV": {"HSE06": 0.63, "DD-r²SCAN": 0.6, "HISS": 0.48}, "doubts_on_the_cross_section": "The coupling along the line is very weak, as it is where symmetry forbids it, so other vibrations, or a band just past the edge, may carry the capture. An attractive centre often captures much faster through its hydrogen-like states.", "direct_multiphonon_cross_section_at_300_K_cm²": {"HSE06": "under 1e-24", "DD-r²SCAN": "under 1e-24"}, "in_HSE06": {"coupling_eV_per_u½Å": 0.0006, "coupling_taken_at": "Ti_Ga–O_i(+2)", "Sommerfeld_factor_at_300_K": 15.0}}, "hole_capture": {"reaction": "Ti_Ga–O_i(+1) + h⁺ → Ti_Ga–O_i(+2)", "centre": "repulsive", "energy_released_eV": {"HSE06": 0.14, "DD-r²SCAN": 0.76, "HISS": 0.57}, "barrier_rests_on_an_extended_curve_in": "DD-r²SCAN and HISS", "barrier_on_the_curves_eV": {"DD-r²SCAN": 0.06}, "Marcus's_barrier_eV": {"HSE06": 0.23, "DD-r²SCAN": 0.07, "HISS": 0.14}, "absorbed_light_that_frees_the_carrier_eV": {"HSE06": 1.6, "DD-r²SCAN": 2.28, "HISS": 2.13}, "doubts_on_the_cross_section": "A point charge overstates the repulsion of so heavy or weakly screened a carrier.", "direct_multiphonon_cross_section_at_300_K_cm²": {"HSE06": 4.6e-23, "DD-r²SCAN": 2.8e-20}, "its_range_among_the_hybrids_in_decades": 2.8, "in_HSE06": {"coupling_eV_per_u½Å": 0.021, "coupling_taken_at": "Ti_Ga–O_i(+2)", "Sommerfeld_factor_at_300_K": 1.4e-05, "coefficient_at_300_K_cm³_per_s": 2.8e-16, "cross_section_cm²": {"150 K": "under 1e-24", "450 K": 2.2e-21}, "its_activation_energy_near_300_K_eV": 0.28}}, "agreement_between_methods": {"the_level_lies": {"in the gap's lower half": "HSE06, DD-r²SCAN and HISS"}, "the_lower_barrier_on_the_curves_is": {"the hole's": "HSE06, DD-r²SCAN and HISS"}, "the_electron's_capture_is": {"inverted": "HSE06, DD-r²SCAN and HISS"}, "the_hole's_capture_is": {"not inverted": "HSE06, DD-r²SCAN and HISS"}, "range_of_λ_among_the_hybrids_as_percent_of_its_mean": 21}, "atoms_in_HSE06": {"orbital_that_takes_the_carrier": "By Löwdin's projections at x = 0.5 and one k-point, which can make like atoms differ, it has 40% on O9 (mostly p) and 36% on O10 (mostly p), and 46% on the half of the atoms that is furthest from the defect.", "bonds_and_near_distances_that_change_most_Å_from_+2_to_+1": ["O9–O10 2.29 → 2.79", "Ga1–O1 2.363 → 2.074", "Ga1–O2 1.971 → 2.097", "O2–Ti1 2.137 → 2.014", "Ga3–O9 2.058 → 1.936", "O10–Ga5 2.050 → 1.935", "O9–Ga4 1.906 → 1.827"], "columns": "atom | place at x = 0, in Å from the defect's middle | move to x = 1, in Å | moments at x = 0 and 1, in μB | Bader charges likewise", "nearest_atoms": ["O1 | 0.52 0.45 -0.66 | -0.12 0.06 -0.17 | 0.00 0.00 | -0.60 -0.63", "Ti1 | -0.52 -0.45 0.66 | -0.01 0.01 -0.02 | 0.00 0.00 | 2.42 2.42", "O2 | -0.61 1.32 -0.54 | -0.13 -0.03 0.15 | 0.00 0.00 | -0.74 -0.74", "O3 | -0.27 -1.99 -0.43 | 0.00 0.01 0.00 | 0.00 0.00 | -1.28 -1.27", "O4 | -2.44 -0.43 0.38 | -0.02 -0.01 0.03 | 0.00 0.00 | -1.30 -1.30", "O5 | -0.71 -1.90 2.10 | 0.00 0.01 -0.01 | 0.00 0.00 | -1.33 -1.33", "O6 | 1.38 -0.50 1.44 | -0.04 0.05 -0.05 | 0.00 0.00 | -1.32 -1.33", "O7 | -0.70 1.07 2.09 | -0.01 0.01 0.06 | 0.00 0.00 | -1.34 -1.35", "Ga1 | -0.81 1.14 -2.49 | 0.08 -0.06 0.02 | 0.00 0.00 | 2.01 2.02", "O8 | 2.48 -0.49 -1.70 | -0.12 0.03 0.00 | 0.02 0.00 | -1.31 -1.32", "Ga2 | 2.74 -0.43 0.12 | -0.01 0.01 -0.03 | 0.00 0.00 | 2.00 1.99", "Ga3 | 2.52 -1.96 -2.88 | 0.09 0.00 0.02 | 0.00 0.00 | 2.05 2.06", "O9 | 4.57 -1.95 -2.77 | -0.06 -0.01 0.24 | 0.47 0.00 | -1.02 -1.34", "Ga4 | 5.53 -3.51 -2.23 | -0.05 0.04 0.02 | 0.01 0.00 | 1.98 1.98", "Ga5 | 7.05 -1.91 -4.90 | -0.07 0.00 -0.03 | 0.00 0.00 | 2.05 2.05", "O10 | 5.01 -1.93 -5.02 | 0.07 0.00 -0.24 | 0.42 0.00 | -1.06 -1.34"]}, "curves_in_HSE06": {"columns": "x | Q in u½Å | the cell's energy in eV above its own minimum, of Ti_Ga–O_i(+2) | of Ti_Ga–O_i(+1). Brackets mark a point that the curve leaves out, as one charge's electrons are changing their state there or before it, and a dash one that wasn't obtained.", "points": ["-1.24 | -3.79 | 2.647 | (7.400)", "-0.97 | -2.97 | 1.446 | 5.620", "-0.69 | -2.11 | 0.641 | 3.863", "-0.41 | -1.24 | 0.197 | 2.499", "0.00 | 0.00 | 0.000 | 1.170", "0.25 | 0.76 | 0.057 | 0.639", "0.50 | 1.53 | 0.200 | 0.280", "0.75 | 2.29 | 0.378 | 0.070", "1.00 | 3.06 | (0.462) | 0.000", "1.35 | 4.14 | (0.604) | 0.149", "1.70 | 5.20 | (1.057) | 0.626", "2.03 | 6.19 | – | 1.433", "2.34 | 7.15 | – | 2.639"]}, "host_crystal": {"primitive_cell_Å": ["0.0000 3.0398 0.0000", "-1.3888 0.0000 5.6410", "6.1283 -1.5199 0.0022"], "supercell_matrix": [[-2, -2, -1], [-4, 1, 0], [1, -1, -2]], "nearest_image_Å": 12.6, "means_over_directions_in_r²SCAN": {"optical_permittivity": 3.78, "static_permittivity": 11.0, "mean_longitudinal_optical_phonon_meV": 80}, "masses_of_one_band_and_valley_in_HSE06": {"electron": {"density_of_states": 0.27, "harmonic_mean": 0.27}, "hole": {"density_of_states": 3.7, "harmonic_mean": 3.6}}}, "notes_on_the_results": {"notes_with_values_in_HSE06_unless_they_name_another_method": ["This Ti_Ga–O_i(+2) lies 0.59 eV above the lowest that was found at that charge, and so is metastable. The level between the two charges' lowest states is at 0.72 eV from the valence band's edge.", "In the search for starts this pair at +2 lay above its separated parts at every Fermi level, so there it isn't bound, and would last only while they can't move.", "In HISS an atom ended over 0.25 Å from its start, so the values are for another structure than HSE06's.", "In r²SCAN a carrier spread over the cell on relaxing, so there are no values."]}, "run_times": ["HSE06 relaxation and search for lower electronic states in our DFT code, 4 runs (171 atoms): 24 to 51 s each on one H100.", "HSE06 in our DFT code: both charges' relaxations, the points of both curves, and the searches for lower electronic states (171 atoms): 253 s on one H100.", "HSE06 relaxation of the perfect supercell, and band edges in the primitive cell, in our DFT code (170 atoms): 19 s on one H200.", "HSE06 electron–phonon couplings with the band edges in our DFT code (171 atoms): 131 s on one H100.", "DD-r²SCAN in our DFT code: both charges' relaxations, the points of both curves, and the searches for lower electronic states (171 atoms): 312 s on one H100.", "DD-r²SCAN relaxation of the perfect supercell, and band edges in the primitive cell, in our DFT code (170 atoms): 17 s on one H200.", "HISS in our DFT code: both charges' relaxations, the points of both curves, and the searches for lower electronic states (171 atoms): 386 s on one H100.", "HISS relaxation of the perfect supercell, and band edges in the primitive cell, in our DFT code (170 atoms): 51 s on one H200.", "r²SCAN in our DFT code: both charges' relaxations, the points of both curves, and the searches for lower electronic states (171 atoms): 1,069 s on 32 vCPUs (Intel Xeon Platinum 8488C).", "r²SCAN relaxation of the perfect supercell, and band edges in the primitive cell, in our DFT code (170 atoms): 20 s on 32 vCPUs (AMD EPYC)."]}